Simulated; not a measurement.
{"formula": "AcMo3(BO3)4", "space_group": "R32", "property": "Bader charges", "method": {"name": "r²SCAN+U (U = 2.7 eV on Mo), with Bader's analysis of the density", "program": "our DFT code", "known_error": "In our tests on over 100 crystals, our DFT code's and VASP's mean charges of an element differed by 0.01 e in the median, and by about 0.3 e at most, in perchlorates, where our DFT code's match a calculation with all the electrons."}, "notes": ["A Bader charge is not an oxidation state: in a salt it's usually smaller, and in an alloy it also counts how the atoms share the space.", "Our own script averages the atoms' charges, and gives any maximum of the density on a bond between two like atoms of a non-metal or metalloid to those atoms.", "The values leave out spin–orbit coupling.", "The remaining notes are on the crystal's structure and ground state.", "The gap in r²SCAN+U may be too narrow, but a U on Mo or W can also open a gap in a crystal that is really a metal.", "r²SCAN+U can choose the wrong magnetic order, or give one to a crystal that really has none."], "caution": "The crystal's structure or ground state is in some doubt; see the notes after the results.", "values": {"mean_charges_e": {"Ac": 2.38, "Mo": 2.06, "B": 2.42, "O": -1.52}, "mean_basin_volumes_Å3": {"Ac": 21.1, "Mo": 12.7, "B": 1.5, "O": 13.7}}, "structure": {"cell": {"a": 9.932, "c": 8.074}, "sites": [["Ac", "3a", 0, 0, 0], ["Mo", "9d", 0.5548, 0, 0], ["B", "3b", 0, 0, 0.5], ["B", "9e", 0.4415, 0, 0.5], ["O", "9e", 0.5818, 0, 0.5], ["O", "9e", 0.8611, 0, 0.5], ["O", "18f", 0.0249, 0.2185, 0.1824]], "relaxed_in": "r²SCAN+U (U = 2.7 eV on Mo)", "starting_structure": "a calculated one from the Alexandria database"}, "ground_state": {"method": "r²SCAN+U", "program": "our DFT code", "energy_above_hull_meV_per_atom": 29, "magnetic_order": "antiferromagnetic"}, "notes_on_the_results": {"notes": ["The remaining notes are on the crystal's structure and ground state.", "In its magnetic order, a distortion shifts atoms by up to 0.01 Å, which is averaged out in the structure that is given.", "A U works against bonds between atoms of Mo or W, and favours moments in their place. In this crystal, atoms of Mo or W have moments, and their polyhedra share edges or faces. Not all such neighbours really bond. But if these do, their moments, their couplings and the gap may be false, and a form with shorter bonds may be more stable. An oxide may also seem much more stable than it is: of 36 with such moments, the U lowered the energy above the hull in 28, and by over 100 meV per atom in 11."]}, "run_times": {"this_property": ["Our DFT code, r²SCAN+U single point with Bader charges (40 atoms, 100 k-points, spin-polarised): 85 s on 16 vCPUs (Intel Xeon)."]}}